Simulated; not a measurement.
{"formula": "Y6NiCu2", "space_group": "Immm", "property": "relaxed structure and formation energy", "method": {"name": "r²SCAN", "program": "dft", "known_error": "On magnetic metals in our tests, it missed measured formation enthalpies by 0.08 eV per atom and volumes by 2% on average. Its competing phases and elements may have used any of our builds. Put on one zero, their energies agreed within 0.13 meV per atom in nine of ten, but about one magnetic run in fifty ended in another state."}, "notes": ["A learned potential took the relaxation's first steps, and DFT finished it. No distortion of lower symmetry was looked for, except any that an order of spins or orbitals brings, so the crystal may be unstable against one.", "The hull is built from a list of measured and predicted phases of these elements, in the same method. Most of those were relaxed by a learned potential and then loosely by DFT, which in a few left the potential's cell as it was.", "In our tests the cohesive energies of 22 transition metals missed by 0.4 eV per atom on average, and a compound carries its elements' errors in proportion.", "The states at the Fermi level are averaged over about 0.1 eV.", "A label such as Y1 counts that element's sites, in the structure's order.", "The formation energy is relative to hcp Y (ferromagnetic in r²SCAN, unlike the real metal; the moments lower that metal by about 40 meV per Y atom), ferromagnetic fcc Ni and fcc Cu.", "Our list of phases has no other structure of this formula, so none was compared.", "r²SCAN can give a metal moments that are too large, or that the real one lacks, and can choose the wrong order."], "structure": {"cell": {"a": 9.638, "b": 9.557, "c": 9.633}, "sites": [["Y", "8l", 0, 0.3282, 0.3012], ["Y", "8m", 0.1735, 0, 0.2568], ["Y", "8n", 0.1815, 0.2605, 0], ["Ni", "2a", 0, 0, 0], ["Ni", "2d", 0.5, 0, 0.5], ["Cu", "4e", 0.3483, 0, 0], ["Cu", "4h", 0, 0.1184, 0.5]], "relaxed_in": "r²SCAN", "before_relaxation": {"source": "a calculated one from the Alexandria database", "space_group": "Immm", "cell": {"a": 9.572, "b": 9.634, "c": 9.661}, "sites": [["Y", "8l", 0, 0.3271, 0.2988], ["Y", "8m", 0.1743, 0, 0.2575], ["Y", "8n", 0.1826, 0.2594, 0], ["Ni", "2a", 0, 0, 0], ["Ni", "2d", 0.5, 0, 0.5], ["Cu", "4e", 0.3502, 0, 0], ["Cu", "4h", 0, 0.12, 0.5]]}}, "values": {"formation_energy_eV_per_atom": -0.131, "energy_above_hull_meV_per_atom": 68, "cohesive_energy_eV_per_atom": 4.26, "band_gap_eV": 0.0, "states_at_fermi_level_per_eV_per_atom": 0.87, "unenhanced_sommerfeld_coefficient_mJ_per_K2_per_mol_of_atoms": 2.06, "density_g_per_cm3": 5.38, "volume_Å3_per_atom": 24.64, "magnetic_order": "ferromagnetic", "kind_of_order_is_decided_in_this_method": true, "net_moment_μB_per_formula_unit": 0.45, "dimensions_of_bonding": 3, "is_polar": false, "nearest_neighbours_Å": {"Cu–Cu": 2.26, "Y–Cu": 2.77, "Y–Ni": 2.88}, "neighbours": {"Y1": "3 Cu (1 at 2.77 and 2 at 2.92 Å), 7 Y at 3.28 to 3.59 Å and 1 Ni at 3.33 Å", "Y2": "1 Ni at 2.99 Å, 3 Cu (1 at 2.99 and 2 at 3.09 Å) and 9 Y at 3.35 to 3.59 Å", "Y3": "2 Ni at 2.88 and 3.04 Å, 2 Cu at 2.96 and 3.28 Å and 7 Y at 3.45 to 3.56 Å", "Ni1": "8 Y (4 at 2.99 and 4 at 3.04 Å) and 2 Cu at 3.36 Å", "Ni2": "8 Y (4 at 2.88 and 4 at 3.33 Å)", "Cu1": "8 Y (4 at 2.92, 2 at 2.96 and 2 at 2.99 Å), 1 Cu at 2.92 Å and 1 Ni at 3.36 Å", "Cu2": "1 Cu at 2.26 Å and 8 Y (2 at 2.77, 4 at 3.09 and 2 at 3.28 Å)"}, "lowest_mixture_of_other_formulas": [{"formula": "YCu", "space_group": "Pnma", "share_of_atoms": 0.444, "formation_energy_eV_per_atom": -0.242, "structure_is_from": "the Materials Project"}, {"formula": "Y3Ni", "space_group": "Pnma", "share_of_atoms": 0.444, "formation_energy_eV_per_atom": -0.206, "structure_is_from": "the Materials Project"}, {"formula": "Y", "share_of_atoms": 0.111}], "energy_above_that_mixture_meV_per_atom": 68}, "run_times": {"relaxation_and_ground_state": ["The learned potential PET-OMat, first guess at the structure, which DFT may not use (18 atoms): 8 s on 4 vCPUs (AMD EPYC).", "r²SCAN single point, 2 runs (18 atoms): 33 s (72 k-points, light settings) and 1.7 min (3×3×3 k-mesh, spin-polarised) on 4 vCPUs (Intel Xeon).", "r²SCAN single point, 8 runs (spin-polarised): from 21 s (18 atoms, 72 k-points, light settings) to 7.5 min (72 atoms, 24 k-points, light settings) on 16 vCPUs (Intel Xeon), summing to 14 min.", "r²SCAN relaxation (18 atoms, 96 k-points, spin-polarised, 5 steps): 1.8 min on 16 vCPUs (Intel Xeon).", "r²SCAN single point with band energies (18 atoms, 192 k-points, bands at 107 k-points, spin-polarised): 2.1 min on 16 vCPUs (Intel Xeon).", "Together these used 5.0 vCPU-hours."]}}